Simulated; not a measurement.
{"formula": "AcSF", "space_group": "P4/nmm", "property": "point defect", "of": {"defect": "F vacancy"}, "method": {"name": "r²SCAN supercell at one k-point, searched from several starting structures in PBEsol, corrected for its size, and set against HSE06's band edges", "program": "VASP 6.6.1, with our DFT code for the band edges and the permittivity, and pydefect 0.10.1 for the correction", "known_error": "Seven anion vacancies' levels were 0.6 eV from measured ones on average; formation energies were 0.5 eV off for Schottky and Frenkel pairs, nearly all in halides, and a like calculation of neutral oxygen vacancies was 0.8 eV off."}, "notes": ["Charges from +1 to −1 were calculated, in a supercell of 48 atoms whose images lie 11.0 Å apart. There, at one mean-value k-point, away from Γ, VASP relaxed five defect structures with PBEsol, and then, with r²SCAN, the best at each charge that the defect held. A relaxation stops, often at its first step in the second functional, once it is predicted to gain under 4 meV more in the first or 8 meV in the second, and that gain is counted. One that runs out of steps may have up to 50 meV left. The size correction (after Kumagai and Oba) uses a static permittivity of 15.4 to 15.9 by axis.", "The remaining notes are on the crystal's structure and ground state.", "The gap in r²SCAN is typically 20 to 30% too narrow, by our tests."], "caution": "Some of these results are doubtful; see the notes after them.", "values": {"host_band_gap_eV": 2.92, "stable_charges": [1, 0], "transition_levels": [{"charges": "+1/0", "above_valence_band_eV": 2.71, "below_conduction_band_eV": 0.21}], "formation_energy_with_fermi_level_at_valence_band_top_eV": {"+1": -2.25, "0": 0.45, "-1": 4.0}, "formation_energy_with_fermi_level_in_mid_gap_eV": -0.8, "growth_for_these_energies": {"favours_the_defect": "most", "chemical_potentials_from_elements_at_0_K_eV": {"F": -5.94}, "in_equilibrium_with": ["solid AcS (structure by analogy)"]}, "opposite_growth": {"chemical_potentials_from_elements_at_0_K_eV": {"F": -3.92}, "in_equilibrium_with": ["elemental S", "solid Ac₂SF₄ from Alexandria"], "adds_to_formation_energy_eV": 2.02}, "unpaired_electrons": {"+1": 0, "0": 1}, "capture_of_a_carrier": {"charge_before": 0, "captures": "hole", "zero_phonon_line_eV": 2.71, "relaxation_energy_eV": 0.65, "mean_phonon_energy_meV": 22, "huang_rhys_factor": 29.0, "classical_barrier_to_nonradiative_capture_eV": 1.62, "emission_peak_if_radiative_eV": 2.06, "emission_width_at_300_K_eV": 0.45}}, "structure": {"origin_choice": 2, "cell": {"a": 4.218, "c": 7.1}, "sites": [["Ac", "2c", 0.25, 0.25, 0.2299], ["S", "2c", 0.25, 0.25, 0.6566], ["F", "2a", 0.75, 0.25, 0]], "relaxed_in": "r²SCAN", "starting_structure": "a guess, made by putting other elements into another crystal's structure, and relaxing or resizing it with learned potentials"}, "ground_state": {"method": "r²SCAN", "program": "our DFT code", "energy_above_hull_meV_per_atom": 0, "magnetic_order": "none"}, "notes_on_the_results": {"notes": ["Aligned by the mean electrostatic potential, HSE06's valence-band top lies 0.46 eV below r²SCAN's, and its conduction-band bottom 0.05 eV above r²SCAN's, whose gap is 2.41 eV with the supercell's settings. These values leave out spin–orbit coupling, which narrows the ground state's gap by 0.07 eV. Unless it is said below, a deep level stays put while those edges move, so its depth changes by that edge's shift.", "At a charge of +1, its 4 nearest Ac (at first 2.67 Å away) move about 0.15 Å outwards, its 4 nearest F (at first 2.98 Å away) move by under 0.05 Å on average, and its 4 nearest S (at first 3.22 Å away) move about 0.15 Å inwards. At a charge of 0, with one unpaired electron and 75% of the atoms' spin on four Ac, its 4 nearest Ac (at first 2.67 Å away) move by under 0.05 Å on average, its 4 nearest F (at first 2.98 Å away) move about 0.05 Å outwards, and its 4 nearest S (at first 3.22 Å away) move about 0.05 Å inwards.", "At a charge of 0 the defect can capture a hole from the valence-band top, which frees 2.71 eV. The atoms then move, by 3.8 amu^½ Å in mass-weighted distance, and give 0.65 eV to phonons, so the emission peaks at 2.06 eV. Of that relaxation, 0.28 eV is the correction for the cell's size, mostly for the ions' polarisation beyond it. The motion and its forces are only those within the cell. By the forces that set off that motion, the phonons' mean energy is 22 meV, and so the Huang–Rhys factor is 29. That makes the band 0.29 eV wide at half its height in the cold, and 0.45 eV at 300 K. The two states' parabolas cross 1.6 eV up, which is the classical barrier to capture without light. Any error in HSE06's gap passes into these energies. Stiff modes rule the phonons' mean energy, so the Huang–Rhys factor is a lower bound. The hole is taken from its band's edge, though by this method it first traps itself in this crystal, by 0.34 eV, which would lower the zero-phonon line by as much. In our tests in GaN, this method's emission peaks were 0.15 to 0.9 eV too low.", "F₂ is taken as no richer than at 1000 K and 1 bar, and all else is at 0 K. With the Fermi level less than 2.25 eV above the valence-band top its energy is below zero, so it would form until it had pushed the Fermi level back.", "At a charge of −1, where it isn't stable, the last carriers may be the band's own, which only so small a cell holds near the defect. HSE06 often makes so wide a gap too narrow, by a few tenths of an eV or, in the widest, by over 2 eV, so levels may lie further from one edge or both than is given, and one just inside the true gap may be missed. The edges' error also passes into the formation energies of charged states, and of those with a shallow or localised carrier."]}, "run_times": {"this_property": ["Our DFT code, r²SCAN single point (6 atoms, 64 k-points): 4 s on 4 vCPUs (Intel Xeon).", "Our DFT code, HSE06 single point with band energies (6 atoms, 64 k-points, bands at 1 k-point): 24 s on 16 vCPUs (AMD EPYC).", "Our DFT code, r²SCAN single point with band energies (6 atoms, 144 k-points, bands at 4 k-points): 7 s on 4 vCPUs (Intel Xeon).", "Our DFT code, r²SCAN DFPT Γ-point phonons, permittivity and Born charges with their ground state (6 atoms, 128 k-points, 128-point k-mesh for the field's response in a reduced basis, 864-point k-mesh for the sum of the electric susceptibility): 65 s on 16 vCPUs (Intel Xeon).", "pydefect, finite-size charge corrections, 7 runs: 1 to 3 s each on 4 vCPUs (AMD EPYC), summing to 13 s.", "Its runs, timed or not, include those on the perfect crystal, and any on an element, but not those behind its hull of competing phases."]}}